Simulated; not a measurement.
{"material": "P6₃/mmc Cd(0001) on P4/nmm ZrS(001)", "family": "joints between two conductors", "design": {"substrate": "ZrS", "film": "Cd", "fit": 1}, "method": "One abrupt interface between two stoichiometric slabs in vacuum, at 0 K, with the film strained to the substrate. Indices are on the axes of each space group's standard setting. Each crystal was relaxed beforehand in r²SCAN+rVV10 in VASP. The learned potential PET-MAD ranked its faces and endings, and with D3 chose the arrangement, and but for magnetic metals and some other magnets set the film's thinning and inner displacements and each slab's far face, which DFT holds as they are. r²SCAN+rVV10 in our DFT code (PAW, 480 eV, dipole correction) relaxed up to 6 Å on each side of the interface, and the same atoms of each slab alone, for up to three pairs of endings. The values are those of the pair with the highest work of separation less the cost of its two cuts, which is the potential's less what the bare slabs gain in DFT.", "check_against_measurements": {"summary": "The works were compared with published values for 30 pairs. The 6 pairs of solid elements, whose values rest on estimated surface energies, were 0.27 J/m² off (root mean square), but the 24 of a metal on a carbide, nitride or boride, mostly measured as liquid drops and then raised by 28% (the median by which the solid metals' calculated surface energies exceed their liquids' measured surface tensions), were 1.3 J/m² too high on average, and their differences hardly beat predicting none (1.15 against 1.26 J/m²). The work functions of 41 faces, nearly all of elements, were 0.31 eV off, and 0.11 eV too low on average. Works between other compounds, and the distance, are unchecked. About a fifth of the library was added after this comparison: most of its magnets, ordered alloys and semimetals, every crystal of over 24 atoms, and those with Pr, Nd or a noble gas.", "properties": {"work of separation": {"bar": "missed, with an error in a change of 1.18 J/m², against a bar of 0.45 and 1.44 for predicting no change", "least_change_taken_as_resolved": "1.45 J/m²"}, "contact potential": {"bar": "missed, with an error in a change of 0.41 eV, against a bar of 0.30 and 0.82 for predicting no change", "least_change_taken_as_resolved": "0.45 eV"}}}, "warnings": ["Nothing tests how far the two crystals would react in time, or whether this interface could be grown. Other faces, endings or oxygen contents can give very different values."], "substrate": {"formula": "ZrS", "space_group": "P4/nmm", "lattice_lengths_A": [3.592, 3.592, 5.526], "face": "(001)", "cells_in_the_ending": 1, "outer_planes_before_relaxing": "S, Zr at 0.6 Å, Zr at 2.7 Å", "on_the_relaxed_bare_face": "each element's outermost atom lies at a depth of 0.0 Å for S and 0.7 Å for Zr", "bare_work_function_eV": 3.37}, "film": {"formula": "Cd", "space_group": "P6_3/mmc", "lattice_lengths_A": [2.981, 2.981, 5.549], "face": "(0001)", "cells_in_the_ending": 1, "outer_planes_before_relaxing": "Cd, Cd at 2.8 Å", "note": "The lattice lengths are the unstrained crystal's, and the bare levels the strained film's.", "bare_work_function_eV": 3.8}, "fit": "5 cells of Cd(0001) on 3 of ZrS(001), with [1-100] along [110], in 38.7 Å² and 61 atoms; the film is strained by +2.2% and −1.6% in the plane and −0.5% along its normal", "values": {"work_of_separation_J_per_m2": 0.59, "shortest_distance_across_A": 3.12, "contact_potential_eV": 0.43}, "standard_errors": {}, "definitions": {"work_of_separation_J_per_m2": "The energy to part the interface into two relaxed slabs, with the film still strained.", "shortest_distance_across_A": "The shortest distance between an atom of the substrate and one of the film.", "contact_potential_eV": "The film's work function less the substrate's, on the bare faces that join."}, "search": ["the learned potential PET-MAD, with D3's dispersion, relaxed 32 placings, and has a work of separation of 0.49 J/m² for this one", "ZrS ends, before relaxing and in one cell of its face, in S, Zr at 0.6 Å, Zr at 2.7 Å", "Cd ends, before relaxing and in one cell of its face, in Cd, Cd at 2.8 Å"], "other_endings": [], "bonding": "shortest distance across 3.12 Å (Cd–S, the film's atom first); contacts within 1.17 times their covalent radii and 0.7 Å of both atoms' shortest: none", "structure": {"cell_A": [[3.592, 3.592, 0.0], [-7.184, 3.592, 0.0], [0.0, 0.0, 43.2]], "symbols": "S Zr Zr S S Zr Zr S S Zr Zr S S Zr Zr S S Zr Zr S S Zr Zr S S Zr Zr S S Zr Zr S S Zr Zr S Cd Cd Cd Cd Cd Cd Cd Cd Cd Cd Cd Cd Cd Cd Cd Cd Cd Cd Cd Cd Cd Cd Cd Cd Cd", "substrate_atoms": 36, "positions_from_the_learned_potential_A": [[-1.8, 3.58, 7.25], [-3.6, 5.38, 7.97], [-1.8, 3.58, 9.92], [-3.59, 5.38, 10.63], [-1.8, 3.59, 12.95], [-3.59, 5.39, 13.57], [-1.8, 3.59, 15.64], [-3.59, 5.39, 16.26], [-1.79, 3.6, 18.57], [-3.58, 5.4, 19.24], [-1.8, 3.6, 21.24], [-3.6, 5.39, 21.88], [-5.39, 3.58, 7.25], [-0.01, 1.79, 7.97], [-5.39, 3.58, 9.92], [0.0, 1.79, 10.63], [-5.39, 3.59, 12.95], [-0.0, 1.8, 13.57], [-5.39, 3.59, 15.64], [-0.0, 1.8, 16.26], [-5.38, 3.6, 18.57], [0.0, 1.8, 19.24], [-5.39, 3.59, 21.23], [-0.0, 1.8, 21.89], [1.79, 3.58, 7.25], [-0.01, 5.38, 7.97], [1.8, 3.58, 9.92], [0.0, 5.38, 10.63], [1.8, 3.59, 12.95], [0.0, 5.39, 13.57], [1.8, 3.59, 15.64], [0.0, 5.39, 16.26], [1.8, 3.6, 18.57], [-3.59, 1.81, 19.24], [1.8, 3.59, 21.23], [-3.59, 1.8, 21.88], [-3.35, 2.54, 35.95], [-1.62, 2.1, 33.15], [-3.32, 2.56, 30.45], [-1.62, 2.11, 27.75], [-3.29, 2.58, 24.99], [-5.51, 4.69, 35.95], [-3.78, 4.26, 33.15], [-5.48, 4.72, 30.45], [-3.77, 4.26, 27.73], [-5.47, 4.69, 25.0], [-2.63, 5.41, 35.95], [-0.91, 4.98, 33.15], [-2.6, 5.44, 30.45], [-0.9, 4.98, 27.72], [-2.57, 5.44, 24.93], [-0.48, 3.26, 35.95], [1.25, 2.82, 33.15], [-0.45, 3.28, 30.45], [1.25, 2.82, 27.78], [-0.44, 3.27, 24.96], [2.4, 3.98, 35.95], [-6.65, 3.54, 33.15], [2.43, 4.0, 30.45], [-6.64, 3.54, 27.75], [2.41, 3.97, 25.04]], "relaxed_positions_A": [[-1.8, 3.58, 7.25], [-3.6, 5.38, 7.97], [-1.8, 3.58, 9.92], [-3.59, 5.38, 10.63], [-1.8, 3.59, 12.95], [-3.59, 5.39, 13.57], [-1.8, 3.59, 15.64], [-3.59, 5.39, 16.26], [-1.8, 3.59, 18.54], [-3.6, 5.38, 19.14], [-1.81, 3.58, 21.2], [-3.61, 5.38, 21.82], [-5.39, 3.58, 7.25], [-0.01, 1.79, 7.97], [-5.39, 3.58, 9.92], [0.0, 1.79, 10.63], [-5.39, 3.59, 12.95], [0.0, 1.8, 13.57], [-5.39, 3.59, 15.64], [0.0, 1.8, 16.26], [-5.39, 3.59, 18.54], [-0.01, 1.79, 19.14], [-5.4, 3.58, 21.2], [-0.02, 1.77, 21.82], [1.79, 3.58, 7.25], [-0.01, 5.38, 7.97], [1.8, 3.58, 9.92], [0.0, 5.38, 10.63], [1.8, 3.59, 12.95], [0.0, 5.39, 13.57], [1.8, 3.59, 15.64], [0.0, 5.39, 16.26], [1.79, 3.59, 18.54], [-3.6, 1.79, 19.14], [1.77, 3.57, 21.2], [-3.6, 1.78, 21.82], [-3.33, 2.54, 35.87], [-1.6, 2.11, 33.07], [-3.29, 2.57, 30.37], [-1.59, 2.13, 27.66], [-3.27, 2.61, 24.81], [-5.48, 4.7, 35.87], [-3.75, 4.26, 33.07], [-5.45, 4.72, 30.37], [-3.74, 4.29, 27.63], [-5.45, 4.73, 24.85], [-2.61, 5.42, 35.87], [-0.88, 4.98, 33.07], [-2.58, 5.44, 30.37], [-0.87, 5.01, 27.63], [-2.55, 5.47, 24.79], [-0.45, 3.26, 35.87], [1.28, 2.83, 33.07], [-0.42, 3.29, 30.37], [1.28, 2.84, 27.68], [-0.42, 3.3, 24.79], [2.42, 3.98, 35.87], [-6.63, 3.55, 33.07], [2.45, 4.01, 30.37], [-6.62, 3.56, 27.66], [2.44, 4.0, 24.88]], "largest_force_eV_per_A": 0.046}, "run_times": ["structure search with the learned potential PET-MAD and D3 (61 atoms): 90 s on 16 vCPUs (AMD EPYC).", "r²SCAN+rVV10 relaxation of a slab in our DFT code, 3 runs (25 to 61 atoms): 28 to 124 s each on 16 vCPUs (AMD EPYC, Intel Xeon).", "r²SCAN+rVV10 single point of a slab in our DFT code, 3 runs (25 to 61 atoms): 14 to 154 s each on 16 vCPUs (AMD EPYC, Intel Xeon)."]}